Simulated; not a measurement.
{"formula": "La5Sb2AsN", "space_group": "P4/mmm", "property": "relaxed structure and formation energy", "method": {"name": "r²SCAN+rVV10", "program": "dft", "known_error": "On compounds with a large volume per atom in our tests, it missed measured formation enthalpies by 0.06 eV per atom and volumes by 1.7% on average. Its competing phases and elements may have used any of our builds. Put on one zero, their energies agreed within 0.13 meV per atom in nine of ten, but about one magnetic run in fifty ended in another state."}, "notes": ["A learned potential took the relaxation's first steps, and DFT finished it. No distortion of lower symmetry was looked for, except any that an order of spins or orbitals brings, so the crystal may be unstable against one.", "The values with spin–orbit coupling rest on a further run, with no atom moved. All the others leave it out.", "The hull is built from a list of measured and predicted phases of these elements, in the same method. Most of those were relaxed by a learned potential and then loosely by DFT, which in a few left the potential's cell as it was.", "The states at the Fermi level are averaged over about 0.1 eV.", "A label such as La1 counts that element's sites, in the structure's order.", "Our list of phases has no other structure of this formula, so none was compared."], "caution": "Some of these results are doubtful; see the notes after them.", "values": {"formation_energy_eV_per_atom": -1.383, "energy_above_hull_meV_per_atom": 103, "cohesive_energy_eV_per_atom": 5.23, "band_gap_eV": 0.0, "states_at_fermi_level_per_eV_per_atom": 0.7, "unenhanced_sommerfeld_coefficient_mJ_per_K2_per_mol_of_atoms": 1.65, "density_g_per_cm3": 6.35, "volume_Å3_per_atom": 29.85, "magnetic_order": "none", "kind_of_order_is_decided_in_this_method": false, "formation_energy_with_spin_orbit_eV_per_atom": -1.385, "band_gap_with_spin_orbit_eV": 0.0, "states_at_fermi_level_with_spin_orbit_per_eV_per_atom": 0.7, "dimensions_of_bonding": 3, "is_polar": false, "nearest_neighbours_Å": {"La–N": 2.38, "La–As": 2.9, "La–Sb": 3.4}, "neighbours": {"La1": "4 As at 3.36 Å and 2 Sb at 3.40 Å", "La2": "2 N at 2.38 Å (180° apart), 8 La (4 at 3.36 and 4 at 3.86 Å) and 4 Sb at 3.49 Å", "La3": "1 As at 2.90 Å, 1 N at 3.05 Å, 4 Sb at 3.40 Å and 4 La at 3.86 Å", "Sb": "9 La (5 at 3.40 and 4 at 3.49 Å)", "As": "6 La (2 at 2.90 and 4 at 3.36 Å, the nearest two 180° apart)", "N": "6 La (4 at 2.38 and 2 at 3.05 Å)"}, "lowest_mixture_of_other_formulas": [{"formula": "La2SbN", "space_group": "P4/nmm", "share_of_atoms": 0.444, "formation_energy_eV_per_atom": -1.608, "structure_is_by_analogy": true}, {"formula": "La2Sb", "space_group": "I4/mmm", "share_of_atoms": 0.333, "formation_energy_eV_per_atom": -1.091, "structure_is_from": "the Materials Project"}, {"formula": "LaAs", "space_group": "Fm-3m", "share_of_atoms": 0.222, "formation_energy_eV_per_atom": -1.834, "structure_is_from": "the Materials Project"}], "energy_above_that_mixture_meV_per_atom": 103}, "structure": {"cell": {"a": 4.751, "c": 11.902}, "sites": [["La", "1a", 0, 0, 0], ["La", "2e", 0, 0.5, 0.5], ["La", "2h", 0.5, 0.5, 0.244], ["Sb", "2g", 0, 0, 0.2857], ["As", "1c", 0.5, 0.5, 0], ["N", "1d", 0.5, 0.5, 0.5]], "relaxed_in": "r²SCAN+rVV10", "before_relaxation": {"source": "a calculated one from the Alexandria database", "space_group": "P4/mmm", "cell": {"a": 4.776, "c": 11.926}, "sites": [["La", "1a", 0, 0, 0], ["La", "2e", 0, 0.5, 0.5], ["La", "2h", 0.5, 0.5, 0.2445], ["Sb", "2g", 0, 0, 0.2855], ["As", "1c", 0.5, 0.5, 0], ["N", "1d", 0.5, 0.5, 0.5]]}}, "notes_on_the_results": {"notes": ["Through its 4 As, La1 shares edges with 4 La, and corners with 12 La (La–As–La 90 to 180°). Through its 2 N, La2 shares corners with 10 La (La–N–La 90 to 180°). Through its 1 As and 1 N, La3 shares corners with 10 La (La–N/As–La 90 to 180°). That count leaves out Sb.", "The formation energy is relative to double hcp La, rhombohedral Sb, grey As and N₂ molecules.", "The magnetic order is undecided, since the lowest states are too close to rank with confidence. One of them has a net moment of 0.6 μB per formula unit, and the values are for another.", "This is the lowest state found from ten collinear starts. With the full k-points, and relaxed only where that promised a gain, this state lies 0.2 meV per La below parallel spins."]}, "run_times": {"relaxation_and_ground_state": ["The learned potential PET-MAD, first guess at the structure, which DFT may not use (9 atoms): 12 s on 4 vCPUs (AMD EPYC).", "r²SCAN+rVV10 single point, 11 runs (9 atoms): from 22 s (32 k-points, spin-polarised) to 44 s (128 k-points, spin-polarised, light settings) on 4 vCPUs (Intel Xeon), summing to 5.5 min.", "r²SCAN+rVV10 single point, 4 runs (spin-polarised): from 12 s (9 atoms, 384 k-points) to 34 s (18 atoms, 64 k-points, light settings) on 16 vCPUs, summing to 86 s.", "r²SCAN+rVV10 relaxation, 2 runs (9 atoms, 144 k-points, spin-polarised, 5 steps): 25 to 42 s each on 16 vCPUs.", "r²SCAN+rVV10 single point with band energies (9 atoms, 192 k-points, bands at 104 k-points): 6 s on 16 vCPUs (AMD EPYC).", "r²SCAN+rVV10 single point with density of states (9 atoms, 72 k-points, 576-point k-mesh for the density of states): 9 s on 16 vCPUs (Intel Xeon).", "r²SCAN+rVV10+SOC single point with density of states (9 atoms, 72 k-points, 576-point k-mesh for the density of states): 31 s on 16 vCPUs (Intel Xeon).", "Together these used 76 vCPU-minutes."]}}